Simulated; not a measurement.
{"formula": "BS", "space_group": "R-3m", "property": "point defect", "of": {"defect": "Se on S's site"}, "method": {"name": "r²SCAN+rVV10 supercell at one k-point, searched from several starting structures in PBEsol, corrected for its size, and set against HSE06's band edges", "program": "VASP 6.6.1, with our DFT code for the band edges and the permittivity, and pydefect 0.10.1 for the correction", "known_error": "This sort of defect wasn't checked systematically, but donors' levels deeper than 0.1 eV were 0.4 eV from measured ones on average, and anion vacancies' 0.6 eV; formation energies were 0.5 eV off for Schottky and Frenkel pairs, nearly all in halides, and a like calculation of neutral oxygen vacancies was 0.8 eV off."}, "notes": ["Charges from +2 to −2 were calculated, in a supercell of 64 atoms whose images lie 9.8 Å apart. There, at one mean-value k-point, away from Γ, VASP relaxed twelve defect structures with PBEsol, and then, with r²SCAN+rVV10, the best at each charge that the defect held. A relaxation stops, often at its first step in the second functional, once it is predicted to gain under 4 meV more in the first or 8 meV in the second, and that gain is counted. One that runs out of steps may have up to 50 meV left. The size correction (after Kumagai and Oba) uses a static permittivity of 4.0 to 7.6 by axis.", "An electron that might trap itself beside it wasn't sought. Only the nearest neighbours are listed, so longer bonds may be left out. HSE06 often makes so wide a gap too narrow, by a few tenths of an eV or, in the widest, by over 2 eV, so levels may lie further from one edge or both than is given, and one just inside the true gap may be missed. The edges' error also passes into the formation energies of charged states, and of those with a shallow or localised carrier.", "The remaining notes are on the crystal's structure and ground state.", "The gap in r²SCAN+rVV10 is typically 20 to 30% too narrow, by our tests."], "values": {"host_band_gap_eV": 2.96, "stable_charges": [0], "transition_levels": [], "formation_energy_with_fermi_level_at_valence_band_top_eV": {"0": 0.08}, "formation_energy_with_fermi_level_in_mid_gap_eV": 0.08, "growth_for_these_energies": {"favours_the_defect": "most", "chemical_potentials_from_elements_at_0_K_eV": {"Se": -0.23, "S": -0.73}, "in_equilibrium_with": ["solid BSe from our own calculations"]}}, "structure": {"cell": {"a": 3.05, "c": 20.446}, "sites": [["B", "6c", 0, 0, 0.0415], ["S", "6c", 0, 0, 0.251]], "relaxed_in": "r²SCAN+rVV10", "starting_structure": "a calculated one from the Open Quantum Materials Database"}, "ground_state": {"method": "r²SCAN+rVV10", "program": "our DFT code", "energy_above_hull_meV_per_atom": 0, "magnetic_order": "none"}, "notes_on_the_results": {"notes": ["Aligned by the mean electrostatic potential, HSE06's valence-band top lies 0.46 eV below r²SCAN+rVV10's, and its conduction-band bottom 0.24 eV above r²SCAN+rVV10's, whose gap is 2.26 eV with the supercell's settings. Unless it is said below, a deep level stays put while those edges move, so its depth changes by that edge's shift.", "The defect is neutral at every Fermi level, with no level in the gap.", "At a charge of 0, it has 3 B at 2.07 Å, where S had 3 B at 1.95 Å."]}, "run_times": {"this_property": ["Our DFT code, r²SCAN single point, 2 runs (4 atoms): 2 s (200 k-points) and 3 s (722 k-points) on 4 vCPUs (Intel Xeon 6975P-C).", "Our DFT code, r²SCAN single point with band energies, 3 runs (4 atoms): from 5 s (200 k-points, bands at 34 k-points) to 12 s (200 k-points, bands at 105 k-points) on 4 vCPUs, summing to 22 s.", "Our DFT code, HSE06 single point with band energies (4 atoms, 200 k-points, bands at 3 k-points): 14 s on 16 vCPUs (AMD EPYC).", "Our DFT code, r²SCAN DFPT Γ-point phonons, permittivity and Born charges with their ground state (4 atoms, 200 k-points, further k-points of its own for the field's response): 16 s on 4 vCPUs (AMD EPYC).", "pydefect, finite-size charge corrections, 10 runs: 2 to 3 s each on 4 vCPUs (AMD EPYC), summing to 24 s.", "Its runs, timed or not, include those on the perfect crystal, and any on an element, but not those behind its hull of competing phases."]}}